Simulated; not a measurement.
{"film": "organosilicate glass (SiCOH) with one methyl group to each Si", "guest": "Pd", "charge": "0", "method": "Plane-wave PAW DFT in our DFT code, at Γ, in fixed periodic cells with one added atom of the guest. Many starts were proposed by a learned potential, and r²SCAN found every structure here, with a cutoff of 330 eV, coarse grids and a held total spin. Energies are single points at those structures, with a free spin and the program's search for lower electronic states, in r²SCAN, r²SCAN+rVV10 and PBEsol at 570 eV, and in HSE06 and DD-PBE0 at 510 eV. (The cutoffs are smooth, and the program's warnings quote their upper ends, 10% higher.) Another method may prefer another site, spin or path than r²SCAN's. DD-PBE0 is PBE0 with 1/ε∞ of exact exchange, here 0.47. A full shell with a wide gap was tested for a magnetic state only in r²SCAN. There is no spin–orbit coupling, and no thermal or zero-point term. A cell's highest filled and lowest empty Kohn–Sham levels are given where they lie at the guest, shifted for its images, which can put them outside the gap.", "cells": "The film is modelled by 5 periodic cells, with no surface, which were chosen from 12 for a low energy and a wide gap. Each was built from chosen groups, with no dangling bond, by Wooten, Winer and Weaire's bond switching on our own rough springs, at a chosen 1.3 g/cm³, so its chemistry is assumed, and a deposited film has more defects. The learned potential PET-MAD-S 1.6 then relaxed each, with or without a brief anneal, and kept whichever of 70 or more local disturbances lowered it, and r²SCAN+rVV10 relaxed it to zero stress. This record uses 3 of them.", "check_against_measurements": "This film and charge haven't been checked. In the method's main check, which it missed, singly charged ions' barriers in SiO₂ and As₂Se₃ were about a quarter too low. Six looser comparisons were from 56% too low to 31% too high, and four disputed or doubtful measurements were missed by factors of 2 to 9.", "known_errors": "Cells' barriers scatter by a median 21% of their mean. A missed chain leaves a barrier too high, and a missed site too low. Searched twice as hard from another seed, 11 barriers under 2.8 eV moved by a mean of 7% (37% at worst). Higher ones are usually too high: 11 moved by a mean of 12% (39% at worst), mostly downwards. The RPA, at r²SCAN's structures, differed from 113 full shells' barriers by a mean of 4%, and VASP's r²SCAN from 14 barriers by 1%. In cells four times as large, 9 barriers at charge +1 moved by a mean of 1.4%, and 3 other saddles weren't found again. Real films have rarer and deeper traps, and other defects, than a few small cells do.", "film_alone": {"atoms_in_a_cell": {"Si": 22, "C": 22, "O": 33, "H": 66}, "density_g_per_cm3": 1.5, "r²SCAN_permittivity_at_Γ_as_a_median_of_three_cells": {"static": 3.07, "optical": 2.14}, "gap_at_Γ_eV": {"r²SCAN": 6.06, "r²SCAN+rVV10": 5.91, "PBEsol": 5.47, "HSE06": 6.88, "DD-PBE0": 9.55}}, "definitions": "A cell's barrier is the highest top on the lowest chain of hops found that takes the guest from its lowest site to a site at least 10 Å away, and counts from the lowest site. The search, in r²SCAN, pulled the guest from the low sites in many directions, ran elastic bands between some of them, converged the saddles that mattered, and relaxed to both sides of each. The other methods were run only at the first site and r²SCAN's one or two highest tops, so they can miss their own highest. It's that atom's own barrier, with no field and no other defect. The charge is the whole cell's, and the barrier has no correction for its images. The film's strain energy is that of its atoms as they stand, with the guest taken away, over the untouched film. Its lasting change compares the last site with the first, each emptied and relaxed. Two of the film's atoms count as bonded up to 0.33 Å over their covalent radii's sum, unless both are Si, Ge, B or P and they share two or more N, O or C neighbours. A bond is listed as broken or made only if their distance also changes by over 0.5 Å, and a metal's contacts with metals, Si or Ge aren't listed.", "this_charge's_mean_energy_over_the_stablest_at_mid-gap_eV": {"r²SCAN": 0.0, "HSE06": 0.0}, "mean_barrier_eV": {"r²SCAN": 0.72, "r²SCAN+rVV10": 0.75, "PBEsol": 0.73, "HSE06": 0.52, "DD-PBE0": 0.31}, "methods_spread_percent_of_r²SCAN's": 61, "methods_agree_on_the_cells'_order": false, "rates": {"about": "log₁₀ of the rate a second of such a move, from each method's mean barrier, with an assumed prefactor of 10¹³ a second, no field, and the film and the charge unchanged. An error of 0.2 eV is 1.5 powers of ten at 400 °C.", "100 °C": {"r²SCAN": 3.3, "r²SCAN+rVV10": 2.9, "PBEsol": 3.1, "HSE06": 6.0, "DD-PBE0": 8.8, "r²SCAN's_slowest_and_fastest_cells": [2.7, 4.3]}, "400 °C": {"r²SCAN": 7.6, "r²SCAN+rVV10": 7.4, "PBEsol": 7.5, "HSE06": 9.1, "DD-PBE0": 10.7, "r²SCAN's_slowest_and_fastest_cells": [7.3, 8.2]}}, "by_cell": {"cell 1": {"search": "168 pulls and 8 bands met 105 sites and 22 converged saddles, in 6,724 force calls, of which the last 3,881 gained little or nothing.", "barrier_eV": {"r²SCAN": 0.76, "r²SCAN+rVV10": 0.8, "PBEsol": 0.74, "HSE06": 0.58, "DD-PBE0": 0.5}, "r²SCAN": {"lowest_site": {"film's_bonds_changed": {"broken": {"Si–C": 1}}, "neighbours_Å": "C 2.00, Si 2.24, O 2.37", "guest's_Bader_charge_e": -0.32, "cell's_moment_μB": 0, "highest_filled_level": {"over_the_film's_valence_edge_eV": 2.04, "share_on_the_guest": 0.72}, "lowest_empty_level": {"over_the_film's_valence_edge_eV": 5.51, "share_on_the_guest": 0.34}, "film's_strain_energy_eV": 3.86, "atoms_within_3.6_Å_of_the_guest_xyz": "C -0.95 -1.76 0.11; Si -0.87 0.04 -2.07; O 1.22 1.95 0.58; H -0.86 -1.93 1.19; H -0.42 -2.55 -0.43; H -2.00 -1.79 -0.17; H 2.43 0.14 -1.62; O 1.27 0.38 2.67; O 2.29 -1.49 1.19; Si 1.07 1.94 2.22; O -0.14 1.26 -2.90; H 1.56 -2.28 -1.60; H -1.36 1.88 2.23; O -0.62 -1.31 -2.98; O -2.47 0.36 -2.23; Si 2.32 2.35 -0.61; C 3.16 0.82 -1.17; H -1.47 3.08 -0.72"}, "highest_top": {"distance_from_the_lowest_site_Å": 8.4, "film's_bonds_changed_since_then": {"made": {"Si–C": 1}}, "neighbours_Å": "H 1.79, H 1.91, H 1.96", "guest's_Bader_charge_e": 0.04, "cell's_moment_μB": 0, "highest_filled_level": {"over_the_film's_valence_edge_eV": 2.6, "share_on_the_guest": 0.77}, "film's_strain_energy_eV": 0.26, "atoms_within_3.6_Å_of_the_guest_xyz": "H 0.75 0.11 1.63; H -1.46 -0.96 -0.76; H 1.42 -0.61 -1.21; C 1.03 1.19 1.85; H 1.40 -2.20 0.51; C 1.21 -0.81 -2.29; C -2.55 -0.70 -0.65; H 1.98 1.44 1.38; H -2.75 -0.44 0.39; H 0.77 0.08 -2.75; O -0.76 2.81 0.19; H 0.51 -1.64 -2.37; Si -0.21 2.56 1.70; H 1.22 1.11 2.93; H 1.52 2.78 -1.21; H -3.06 -1.64 -0.88"}, "hops": [{"top_eV": 0.75, "neighbours_at_the_top_Å": "H 1.85, C 2.11, Si 2.31, Si 2.76", "next_site_eV": 0.52, "neighbours_there_Å": "H 1.88, H 1.93, H 2.07, H 2.15", "guest_moves_Å": 3.4, "film's_largest_move_Å": 2.4, "lesser_sites_passed": 2}, {"top_eV": 0.74, "neighbours_at_the_top_Å": "H 1.92, H 1.99, H 2.14", "next_site_eV": 0.4, "neighbours_there_Å": "H 1.90, H 1.90, H 2.03, H 2.28", "guest_moves_Å": 3.7, "film's_largest_move_Å": 0.9, "lesser_sites_passed": 2}, {"top_eV": 0.62, "top_is": "the highest point of a pull or a band, as no saddle converged", "neighbours_at_the_top_Å": "H 1.94, H 1.95, H 2.11", "next_site_eV": 0.44, "neighbours_there_Å": "H 1.97, H 1.97, H 1.97, H 2.13", "guest_moves_Å": 2.5, "film's_largest_move_Å": 0.8}, {"top_eV": 0.73, "neighbours_at_the_top_Å": "H 1.84, H 1.93, H 2.08, H 2.13", "next_site_eV": 0.5, "neighbours_there_Å": "H 1.76, H 1.94, H 1.99", "guest_moves_Å": 1.9, "film's_largest_move_Å": 0.6}, {"top_eV": 0.76, "neighbours_at_the_top_Å": "H 1.79, H 1.91, H 1.96", "next_site_eV": 0.48, "neighbours_there_Å": "H 1.86, H 1.94, H 1.94, H 2.03", "guest_moves_Å": 2.0, "film's_largest_move_Å": 0.8}, {"top_eV": 0.65, "neighbours_at_the_top_Å": "H 1.84, H 2.04, H 2.08, H 2.20, O 2.61", "next_site_eV": 0.62, "neighbours_there_Å": "H 1.80, H 1.85, H 2.21, H 2.29", "guest_moves_Å": 2.7, "film's_largest_move_Å": 1.3, "lesser_sites_passed": 1}], "film's_bonds_changed_at_the_end": {"made": {"Si–C": 1}}, "lasting_change_in_the_film_eV": 0.0}}, "cell 2": {"search": "265 pulls and 9 bands met 158 sites and 29 converged saddles, in 10,674 force calls, of which the last 3,815 gained little or nothing.", "barrier_eV": {"r²SCAN": 0.75, "r²SCAN+rVV10": 0.76, "PBEsol": 0.83, "HSE06": 0.58, "DD-PBE0": 0.31}, "r²SCAN": {"lowest_site": {"film's_bonds_changed": {"broken": {"Si–C": 1}}, "neighbours_Å": "C 2.01, Si 2.25, O 2.32", "guest's_Bader_charge_e": -0.35, "cell's_moment_μB": 0, "highest_filled_level": {"over_the_film's_valence_edge_eV": 1.98, "share_on_the_guest": 0.71}, "lowest_empty_level": {"over_the_film's_valence_edge_eV": 5.58, "share_on_the_guest": 0.32}, "film's_strain_energy_eV": 3.54, "atoms_within_3.6_Å_of_the_guest_xyz": "C -0.04 1.50 -1.34; Si 1.40 -0.82 -1.56; O -0.36 -1.27 1.90; H -0.96 2.02 -1.06; H 0.81 2.17 -1.18; H -1.10 1.55 1.78; H -0.11 1.26 -2.40; H -2.45 0.85 0.85; C -2.02 0.97 1.85; O 2.08 -2.19 -0.91; Si -1.71 -0.66 2.65; O 0.63 -1.37 -2.91; H -2.78 0.55 -1.78; H 1.42 2.31 1.97; Si 0.67 -2.48 2.31; C 2.83 0.25 -2.06"}, "highest_top": {"distance_from_the_lowest_site_Å": 9.9, "film's_bonds_changed_since_then": {"made": {"Si–C": 1}}, "neighbours_Å": "H 1.86, H 1.94, H 2.12, H 2.22, H 2.25", "guest's_Bader_charge_e": 0.05, "cell's_moment_μB": 0, "highest_filled_level": {"over_the_film's_valence_edge_eV": 2.69, "share_on_the_guest": 0.8}, "film's_strain_energy_eV": 0.18, "atoms_within_3.6_Å_of_the_guest_xyz": "H 1.47 -1.12 -0.23; H -0.21 -0.33 1.90; H -1.44 -1.15 -1.05; H -1.38 1.63 -0.59; H -1.63 0.71 1.38; H 1.99 0.90 0.86; C -1.13 0.22 2.23; H 0.56 -1.92 -1.60; C 1.48 -1.93 -1.02; H 0.42 1.57 -2.51; H 0.56 -0.12 -2.99; C -2.16 -1.99 -1.12; H -0.82 0.99 2.93; C 2.32 1.36 1.80; H -1.02 0.68 -3.01; C -1.84 2.63 -0.68; C 0.05 0.82 -3.21; H 2.32 -1.69 -1.67; H 2.09 0.65 2.60; O 0.43 3.34 0.90; H -1.60 -2.93 -1.10"}, "hops": [{"top_eV": 0.7, "neighbours_at_the_top_Å": "C 1.99, Si 2.23", "next_site_eV": 0.52, "neighbours_there_Å": "C 2.01, H 2.09, Si 2.26", "guest_moves_Å": 2.7, "film's_largest_move_Å": 2.8, "lesser_sites_passed": 1}, {"top_eV": 0.67, "neighbours_at_the_top_Å": "H 1.99, C 2.11, H 2.17, H 2.18, Si 2.34", "next_site_eV": 0.49, "neighbours_there_Å": "H 1.75, H 1.93, H 2.07", "guest_moves_Å": 0.6, "film's_largest_move_Å": 1.2}, {"top_eV": 0.69, "neighbours_at_the_top_Å": "H 1.82, H 1.91, H 2.17", "next_site_eV": 0.59, "neighbours_there_Å": "H 1.76, H 1.87, H 2.17", "guest_moves_Å": 2.6, "film's_largest_move_Å": 1.8, "lesser_sites_passed": 3}, {"top_eV": 0.74, "neighbours_at_the_top_Å": "H 1.77, H 2.27, O 2.38", "next_site_eV": 0.56, "neighbours_there_Å": "H 1.84, H 1.92, O 2.22", "guest_moves_Å": 2.5, "film's_largest_move_Å": 1.2, "lesser_sites_passed": 1}, {"top_eV": 0.65, "neighbours_at_the_top_Å": "H 1.86, H 1.98, H 2.07, H 2.21, H 2.27, O 2.51", "next_site_eV": 0.52, "neighbours_there_Å": "H 1.85, H 1.92, H 1.96, H 2.06", "guest_moves_Å": 2.5, "film's_largest_move_Å": 1.4, "lesser_sites_passed": 1}, {"top_eV": 0.75, "neighbours_at_the_top_Å": "H 1.86, H 1.94, H 2.12, H 2.22, H 2.25", "next_site_eV": 0.65, "neighbours_there_Å": "H 1.88, H 1.91, H 2.28", "guest_moves_Å": 1.9, "film's_largest_move_Å": 0.7, "lesser_sites_passed": 4}], "film's_bonds_changed_at_the_end": {"made": {"Si–C": 1}}, "lasting_change_in_the_film_eV": 0.0}}, "cell 3": {"search": "171 pulls and 8 bands met 106 sites and 33 converged saddles, in 7,471 force calls, of which the last 3,778 gained little or nothing.", "barrier_eV": {"r²SCAN": 0.65, "r²SCAN+rVV10": 0.69, "PBEsol": 0.61, "HSE06": 0.39, "DD-PBE0": 0.13}, "r²SCAN": {"lowest_site": {"film's_bonds_changed": {"broken": {"Si–C": 1}}, "neighbours_Å": "C 2.02, Si 2.23, O 2.50, O 2.52", "guest's_Bader_charge_e": -0.33, "cell's_moment_μB": 0, "highest_filled_level": {"over_the_film's_valence_edge_eV": 2.07, "share_on_the_guest": 0.72}, "lowest_empty_level": {"over_the_film's_valence_edge_eV": 5.72, "share_on_the_guest": 0.27}, "film's_strain_energy_eV": 4.0, "atoms_within_3.6_Å_of_the_guest_xyz": "C -0.99 -0.30 -1.74; Si 0.54 1.90 -1.03; H -1.75 -1.01 -1.43; O 1.11 0.17 2.23; O -1.06 -2.11 0.89; H -0.30 -0.75 -2.46; H -1.48 0.55 -2.20; H 1.56 -2.59 -0.65; H 3.13 -0.47 0.03; O 1.98 2.44 -0.44; O -1.38 -0.41 2.84; H -3.20 0.17 0.38; O -0.51 3.12 -0.75; Si -2.20 -1.48 1.91; O 0.79 1.95 -2.65; H 2.67 -0.37 -2.07; Si 0.15 -0.49 3.41; H 0.28 -3.03 -1.76; C 0.80 -3.35 -0.86; Si 2.74 0.49 2.25"}, "highest_top": {"distance_from_the_lowest_site_Å": 6.6, "film's_bonds_changed_since_then": {"made": {"Si–C": 1}}, "neighbours_Å": "H 1.85, H 1.95, H 2.15, H 2.21", "guest's_Bader_charge_e": 0.05, "cell's_moment_μB": 0, "highest_filled_level": {"over_the_film's_valence_edge_eV": 2.71, "share_on_the_guest": 0.79}, "film's_strain_energy_eV": 0.18, "atoms_within_3.6_Å_of_the_guest_xyz": "H -0.63 1.74 -0.03; H 1.79 0.45 -0.61; H -2.07 0.55 -0.23; H -0.64 -1.61 1.36; H -0.22 -2.29 -0.25; C -1.76 1.57 0.04; H 0.64 0.77 2.34; C 2.58 -0.20 -0.14; H 2.28 -1.25 -0.19; C -0.37 -2.53 0.81; H -2.06 1.76 1.07; H 0.86 -0.75 -2.85; H -0.34 0.53 -3.04; C 1.53 0.26 2.75; H 0.57 -2.91 1.21; H 1.26 -0.78 2.96; Si 2.95 0.38 1.57; H -1.76 -1.12 -2.64; C 0.64 0.19 -3.36; H -1.17 -0.33 3.21; H 1.37 0.93 -3.01; H 3.45 -0.10 -0.80"}, "hops": [{"top_eV": 0.59, "neighbours_at_the_top_Å": "H 1.85, H 2.01, O 2.54, Si 2.59", "next_site_eV": 0.3, "neighbours_there_Å": "H 1.70, O 2.21", "guest_moves_Å": 3.3, "film's_largest_move_Å": 2.2, "lesser_sites_passed": 1}, {"top_eV": 0.56, "neighbours_at_the_top_Å": "H 1.79, H 1.96, H 2.30, O 2.47", "next_site_eV": 0.43, "neighbours_there_Å": "H 1.86, H 1.87, H 2.10, H 2.16", "guest_moves_Å": 1.8, "film's_largest_move_Å": 1.1, "lesser_sites_passed": 2}, {"top_eV": 0.59, "neighbours_at_the_top_Å": "H 1.89, H 2.09, H 2.11, H 2.14", "next_site_eV": 0.45, "neighbours_there_Å": "H 1.90, H 1.91, H 1.96, H 2.00", "guest_moves_Å": 2.0, "film's_largest_move_Å": 1.2}, {"top_eV": 0.65, "neighbours_at_the_top_Å": "H 1.85, H 1.95, H 2.15, H 2.21", "next_site_eV": 0.38, "neighbours_there_Å": "H 1.76, H 1.98, H 1.98", "guest_moves_Å": 2.1, "film's_largest_move_Å": 2.1, "lesser_sites_passed": 1}, {"top_eV": 0.56, "neighbours_at_the_top_Å": "H 1.80, H 2.03, H 2.14, H 2.29, Si 2.71", "next_site_eV": 0.42, "neighbours_there_Å": "H 1.77, H 1.94, H 2.02", "guest_moves_Å": 1.7, "film's_largest_move_Å": 0.8}, {"top_eV": 0.62, "neighbours_at_the_top_Å": "H 1.96, H 1.99, H 2.07, H 2.08, H 2.15", "next_site_eV": 0.45, "neighbours_there_Å": "H 1.89, H 1.94, H 1.99, H 2.03", "guest_moves_Å": 2.2, "film's_largest_move_Å": 1.4}], "film's_bonds_changed_at_the_end": {"made": {"Si–C": 1}}, "lasting_change_in_the_film_eV": 0.0}}}, "run_times": ["further relaxations at one charge, in r²SCAN at the searches' cutoff, in our DFT code, 3 runs (144 atoms): 93 to 98 s each on one H100.", "a stretch of the search for hops, in r²SCAN at the searches' cutoff, in our DFT code, 3 runs (144 atoms): 794 to 1,181 s each on one H100.", "single points in r²SCAN, with the search for lower states, in our DFT code, 9 runs (143 to 144 atoms): 224 to 564 s each on 8 vCPUs (AMD EPYC 9755).", "single points in r²SCAN, then r²SCAN+rVV10, then PBEsol, with the search for lower states, in our DFT code, 9 runs (144 atoms): 147 to 241 s each on 8 vCPUs (AMD EPYC 9755).", "single points in HSE06, then DD-PBE0, with the search for lower states, in our DFT code, 9 runs (144 atoms): 33 to 57 s each on one H100.", "relaxations of the film with the guest taken out, in r²SCAN at the searches' cutoff, in our DFT code, 3 runs (143 atoms): 172 to 265 s each on 4 vCPUs (AMD EPYC 9755)."]}